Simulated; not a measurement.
{"formula": "Na2EuMgSb2", "space_group": "Pmc2_1", "property": "refractive index and optical absorption", "method": {"name": "r²SCAN+rVV10 by independent particles, moved to HSE06's gap, without excitons, local fields, phonons or spin–orbit coupling", "program": "dft", "known_error": "In our test on PbTe, whose gap spin–orbit coupling nearly closes, this method falsely made it a solar cell of 28% efficiency."}, "notes": ["Spin–orbit coupling, which is left out, may change the gap and this spectrum.", "The onsets share the error of HSE06's gap. In our tests on three rock-salt chalcogenides of divalent europium, HSE06's gap was 1 to 1.5 eV narrower than the measured one, and we have no test on its other compounds.", "Coordinates of k are in the reciprocal axes of the conventional cell.", "The remaining notes are on the crystal's structure and ground state.", "r²SCAN can make the volume of a compound of divalent Eu 5% too small.", "r²SCAN puts europium's filled 4f states too high, so the real gap may be much wider than r²SCAN's.", "The ground state's two gaps alone don't show whether spin–orbit coupling has inverted the bands.", "r²SCAN+rVV10 can choose the wrong magnetic order, or give one to a crystal that really has none."], "caution": "Some of these results are doubtful; see the notes after them.", "values": {"refractive_index_at_long_wavelengths": 3.04, "electronic_permittivity": 9.22, "refractive_index_at_589_nm": 2.89, "refractive_index_at_589_nm_by_polarisation": {"along a": 2.78, "along b": 3.02, "along c": 2.88}, "birefringence_at_long_wavelengths": 0.316, "birefringence_at_589_nm": 0.239, "abbe_number": null, "onset_of_direct_absorption_at_1_per_μm_eV": 1.01, "onset_above_band_gap_eV": 0.03, "onset_of_direct_absorption_at_10_per_μm_eV": 1.81, "direct_absorption_at_589_nm_per_μm": 8.0, "efficiency_of_an_ideal_solar_cell_0.5_μm_thick_by_direct_absorption_percent": 30.3}, "structure": {"cell": {"a": 4.769, "b": 9.04, "c": 7.904}, "sites": [["Na", "2a", 0, 0.1628, 0], ["Na", "2b", 0.5, 0.0823, 0.3214], ["Eu", "2a", 0, 0.4453, 0.3578], ["Mg", "2b", 0.5, 0.3126, 0.7016], ["Sb", "2a", 0, 0.1634, 0.6074], ["Sb", "2b", 0.5, 0.3779, 0.0727]], "relaxed_in": "r²SCAN+rVV10", "starting_structure": "a guess, made by putting other elements into another crystal's structure, and relaxing or resizing it with learned potentials"}, "ground_state": {"method": "r²SCAN+rVV10", "program": "dft", "energy_above_hull_meV_per_atom": 0, "magnetic_order": "ferromagnetic", "kind_of_order_is_decided_in_this_method": false}, "notes_on_the_results": {"notes": ["Spin–orbit coupling takes much of r²SCAN+rVV10's gap, so this spectrum, which lacks it, may be far from the real one.", "Every transition is moved up by 0.83 eV, which makes the least direct gap 1.01 eV, as in HSE06. The band gap in HSE06 is 0.98 eV, and without phonons nothing is absorbed between the two.", "The transition across r²SCAN+rVV10's least direct gap, at the zone-boundary point k = (0, 0.5, 0), is weak: its Kane energy 2|p|²/m is 0.12 eV, as a mean over polarisations (0.35 along a, 0.00 along b and 0.00 along c). The first transition at that point whose mean Kane energy is 1 eV or more lies 1.75 eV higher.", "Some polarisation reaches 1 per μm at 1.01 eV, and at 1.33 eV all of them do, a spread of 0.32 eV. By axis, it is first reached at 1.01 eV along a, 1.33 eV along b and 1.02 eV along c.", "Up to 8 eV, the mean ε₂, smoothed by 0.1 eV, has peaks of 3.3 at 1.2 eV, 3.4 at 1.9 eV and 17 at 4.2 eV.", "Light of 589 nm lies above the direct gap, so the index there is the real part of a complex one, which we haven't tested and which can change fast with the wavelength. The mean index rises by 0.1102 from 656 to 486 nm, for an Abbe number of 17.2, which doesn't count, since the crystal absorbs at or near those wavelengths.", "Sunlight (AM1.5G) offers 49.4 mA/cm² above the band gap of 0.98 eV, of which a film 500 nm thick on a mirror, with no reflection at its front, absorbs 47.7. With only the radiative loss of a perfect absorber with that gap, a film's efficiency would be 30.3%. That is as uncertain as the absorption near the edge.", "The shift exceeds the gap that it corrects, so the strength of the absorption near the edge is uncertain. Where that absorption is strong, the index is uncertain too, even at long wavelengths. In a magnet one shift for all transitions is crude, and those within an ion's own shell, which colour many such crystals, are missing. If p, d or f levels of Sb form a band edge, spin–orbit coupling mixes them, which can brighten a weak or forbidden transition, though not one that parity forbids, and can shrink the spread between polarisations. r²SCAN+rVV10 misplaces the f levels of Eu, so the transitions from or to them are unreliable.", "The remaining notes are on the crystal's structure and ground state.", "The magnetic order is undecided, since the lowest states are too close to rank with confidence."]}, "run_times": {"this_property": ["HSE06 single point with band energies (12 atoms, 45 k-points, bands at 8 k-points, spin-polarised): 59 s on 16 vCPUs (AMD EPYC).", "PBEsol+U single point (12 atoms, 12 k-points, spin-polarised): 12 s on 4 vCPUs (Intel Xeon).", "HSE06 single point (12 atoms, 45 k-points, spin-polarised): 33 s on 16 vCPUs (AMD EPYC).", "r²SCAN+rVV10 single point with independent-particle optics (12 atoms, 128 k-points, 167 bands, k·p interpolation between the k-points, spin-polarised): 70 s on 16 vCPUs (AMD EPYC).", "r²SCAN+rVV10 single point with independent-particle optics (12 atoms, 128 k-points, 1 k-point for the optics, 40 empty bands, spin-polarised): 78 s on 16 vCPUs (Intel Xeon).", "Together these used 65 vCPU-minutes."]}}